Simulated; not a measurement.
{"formula": "NiPdZn2", "space_group": "P4/mmm", "property": "relaxed structure and formation energy", "method": {"name": "r²SCAN", "program": "dft", "known_error": "On alloys and other crystals with few anions or none in our tests, it missed measured formation enthalpies by 0.05 eV per atom and volumes by 1.5% on average. Its competing phases and elements may have used any of our builds. Put on one zero, their energies agreed within 0.13 meV per atom in nine of ten, but about one magnetic run in fifty ended in another state."}, "notes": ["The hull is built from a list of measured and predicted phases of these elements, in the same method. Most of those were relaxed by a learned potential and then loosely by DFT, which in a few left the potential's cell as it was.", "In our tests the cohesive energies of 22 transition metals missed by 0.4 eV per atom on average, and a compound carries its elements' errors in proportion.", "The states at the Fermi level are averaged over about 0.1 eV.", "The formation energy is relative to ferromagnetic fcc Ni, fcc Pd (ferromagnetic in r²SCAN, unlike the real metal; the moments lower that metal by about 10 meV per Pd atom) and hcp Zn."], "structure": {"cell": {"a": 2.819, "c": 6.42}, "sites": [["Ni", "1a", 0, 0, 0], ["Pd", "1b", 0, 0, 0.5], ["Zn", "2h", 0.5, 0.5, 0.2318]], "relaxed_in": "r²SCAN", "before_relaxation": {"source": "a calculated one from the Alexandria database", "space_group": "P4/mmm", "cell": {"a": 2.958, "c": 6.091}, "sites": [["Ni", "1a", 0, 0, 0], ["Pd", "1b", 0, 0, 0.5], ["Zn", "2h", 0.5, 0.5, 0.2311]]}}, "values": {"formation_energy_eV_per_atom": -0.404, "energy_above_hull_meV_per_atom": 21, "cohesive_energy_eV_per_atom": 3.33, "band_gap_eV": 0.0, "states_at_fermi_level_per_eV_per_atom": 0.29, "unenhanced_sommerfeld_coefficient_mJ_per_K2_per_mol_of_atoms": 0.69, "density_g_per_cm3": 9.63, "volume_Å3_per_atom": 12.76, "magnetic_order": "none", "dimensions_of_bonding": 3, "is_polar": false, "nearest_neighbours_Å": {"Ni–Zn": 2.49, "Pd–Zn": 2.63}, "neighbours": {"Ni": "8 Zn at 2.49 Å and 4 Ni at 2.82 Å", "Pd": "8 Zn at 2.63 Å and 4 Pd at 2.82 Å", "Zn": "4 Ni at 2.49 Å, 4 Pd at 2.63 Å and 4 Zn at 2.82 Å"}, "shortest_distances_of_other_pairs_Å": {"Ni–Pd": 3.21}, "lowest_mixture_of_other_formulas": [{"formula": "NiZn", "space_group": "P4/mmm", "share_of_atoms": 0.5, "formation_energy_eV_per_atom": -0.254, "structure_is_from": "the Materials Project"}, {"formula": "PdZn", "space_group": "P4/mmm", "share_of_atoms": 0.5, "formation_energy_eV_per_atom": -0.596, "structure_is_from": "the Materials Project"}], "energy_above_that_mixture_meV_per_atom": 21}, "notes_on_the_results": {"notes": ["DFT reaches this structure both by itself and after a learned potential has taken the relaxation's first steps. No distortion of lower symmetry was looked for, except any that an order of spins or orbitals brings, so the crystal may be unstable against one.", "Another structure of this formula, one built by analogy in space group Fm-3m, lies 34 meV per atom above the crystal.", "No lower state came from starting with parallel or opposed spins."]}, "run_times": {"relaxation_and_ground_state": ["The learned potential PET-OMat, first guess at the structure, which DFT may not use (4 atoms): 12 s on 4 vCPUs (AMD EPYC).", "r²SCAN single point, 12 runs: from 5 s (4 atoms, 600 k-points, light settings) to 14 s (8 atoms, 400 k-points, spin-polarised, light settings) on 4 vCPUs (AMD EPYC), summing to 94 s.", "r²SCAN relaxation, 5 runs (4 atoms): from 10 s (294 k-points, spin-polarised, 5 steps) to 29 s (810 k-points, 17 steps) on 4 vCPUs (AMD EPYC), summing to 78 s.", "r²SCAN relaxation (4 atoms, 4,046 k-points, 7 steps): 13 s on 16 vCPUs (AMD EPYC).", "r²SCAN single point with band energies (4 atoms, 800 k-points, bands at 374 k-points): 8 s on 4 vCPUs (AMD EPYC).", "Together these used 16 vCPU-minutes."]}}